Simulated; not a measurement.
{"formula": "YSc5N6", "space_group": "C2/m", "property": "point defect", "of": {"defect": "interstitial Sc"}, "method": {"name": "DD-RSH-CAM supercell at one k-point, with the atoms held where r²SCAN left them after a search in PBEsol, and corrected for its size", "program": "VASP 6.6.1, with our DFT code for the band gap and the permittivities, and pydefect 0.10.1 for the correction"}, "notes": ["Charges from +3 to +1 were calculated, in a supercell of 72 atoms whose images lie 9.7 Å apart. There, at one mean-value k-point, away from Γ, VASP relaxed six defect structures with PBEsol, and then, with r²SCAN, the best at each charge that the defect held. A relaxation stops, often at its first step in the second functional, once it is predicted to gain under 4 meV more in the first or 8 meV in the second, and that gain is counted. One that runs out of steps may have up to 50 meV left. The size correction (after Kumagai and Oba) uses a static permittivity of 61 to 68 by axis.", "Only its likeliest places were calculated, so a lower one may have been missed. Only the nearest neighbours are listed, so longer bonds may be left out.", "A shallow level's depth isn't the hybrid's own, since the model takes its mass and permittivity from the study in r²SCAN."], "caution": "Some of these results are doubtful; see the notes after them.", "values": {"host_band_gap_eV": 0.97, "stable_charges": [3, 2, 1, 0], "further_charges_may_be_stable": true, "transition_levels": [{"charges": "+3/+2", "above_valence_band_eV": 0.97, "below_conduction_band_eV": 0.0, "kind": "shallow donor"}, {"charges": "+2/+1", "above_valence_band_eV": 0.97, "below_conduction_band_eV": 0.0, "kind": "shallow donor"}, {"charges": "+1/0", "above_valence_band_eV": 0.97, "below_conduction_band_eV": 0.0, "kind": "shallow donor"}]}, "structure": {"cell": {"a": 5.6, "b": 9.701, "c": 5.595, "beta": 109.46}, "sites": [["Y", "2a", 0, 0, 0], ["Sc", "2d", 0, 0.5, 0.5], ["Sc", "4g", 0, 0.3337, 0], ["Sc", "4h", 0, 0.1689, 0.5], ["N", "4i", 0.2582, 0, 0.7446], ["N", "8j", 0.2434, 0.3284, 0.7453]], "relaxed_in": "r²SCAN", "starting_structure": "a calculated one from the Alexandria database"}, "ground_state": {"method": "r²SCAN", "program": "our DFT code", "energy_above_hull_meV_per_atom": 39, "magnetic_order": "none"}, "notes_on_the_results": {"notes": ["VASP then ran DD-RSH-CAM on two of the defect's structures and on the perfect cell, with the atoms held. Those are the states that were stable in r²SCAN or might become so, with any other spin that lay lowest in PBEsol but that neither of the two could hold, and the hybrid hasn't tested any other charge. The valence-band top is the perfect cell's highest level, moved by r²SCAN's step from its k-point to the true top, and the gap of 1.0 eV is DD-RSH-CAM's by our DFT code. DD-RSH-CAM's share of exact exchange falls from 100% at short range to 10% at long range, which is the inverse of the crystal's electronic permittivity, and is half way between at 0.3 Å.", "As the Fermi level rises through the gap, the defect's charge goes from +3 to +2, then +1, then 0. (+3/+2) is shallow: no deeper state of its electron was found, and a hydrogen-like model with a calculated band mass of 0.25 free-electron masses binds it by under 0.01 eV. (+2/+1) is shallow: no deeper state of its electron was found, and a hydrogen-like model with a calculated band mass of 0.25 free-electron masses binds it by under 0.01 eV. (+1/0) is shallow: no supercell had that charge, and a hydrogen-like model with a calculated band mass of 0.25 free-electron masses binds it by under 0.01 eV. No negative state was found to be stable in the gap.", "Counting from the valence-band top, the study from r²SCAN's energies, in HSE06's gap of 1.0 eV, has (+3/+2) shallow, under 0.01 eV from the conduction-band bottom by a hydrogen-like model; (+2/+1) shallow, under 0.01 eV from the conduction-band bottom by a hydrogen-like model; (+1/0) shallow, under 0.01 eV from the conduction-band bottom by a hydrogen-like model.", "At a charge of +3, it has 4 N at 1.99 to 2.01 Å and 4 Sc at 2.38 to 2.43 Å.", "In DD-RSH-CAM some of the charge is in a band at a charge of +2, so that state is left out.", "Where Sc has a partly filled d or f shell, its levels are less sure, since its structures and spins come from semilocal functionals, and a hybrid too can misplace such a shell. No run was made at a charge of 0, so a deeper state there isn't ruled out. No run was made at a negative charge, since the search stops where PBEsol shows no level of the defect's own for more electrons, so such a state isn't ruled out.", "These further numbers aren't settled. A state at a charge of +2 isn't counted, since some of the charge is in a band. If it is counted, then by DD-RSH-CAM's own states, at +3 and +2, (+3/+2) lies 0.10 eV inside the conduction band. The energy of so spread an electron depends on the cell. At its one k-point, the perfect crystal's lowest empty level lies 0.53 eV above the conduction-band bottom, and the electron gains up to 0.19 eV by exchange with itself.", "The remaining notes are on the crystal's structure and ground state.", "In r²SCAN, a gap as narrow as this crystal's is often half the real one, or less."], "on_the_method": {"known_error": "This sort of defect wasn't checked systematically, but donors' levels deeper than 0.1 eV were 0.4 eV from measured ones on average, and anion vacancies' 0.2 eV."}}, "run_times": {"this_property": ["Our DFT code, r²SCAN DFPT permittivity and Born charges with their ground state (12 atoms, 180 k-points, 8×8×8 k-mesh for the density and further k-points of its own for the field's response): 5.0 min on 4 vCPUs (Intel Xeon 6975P-C).", "Our DFT code, RPA@r²SCAN dielectric matrix at one q-point with its ground state (12 atoms, 5 k-points, 1,286 empty bands, 150 eV screening cutoff): 27 s on 16 vCPUs (Intel Xeon).", "Our DFT code, DD-RSH-CAM single point (12 atoms, 5×5×5 k-mesh): 1.8 min on 16 vCPUs (Intel Xeon).", "Our DFT code, DD-RSH-CAM's screened stand-in single point with band energies (12 atoms, 5×5×5 k-mesh, bands at 2 k-points): 2.3 min on 16 vCPUs (Intel Xeon).", "Our DFT code, r²SCAN single point (12 atoms, 4×4×4 k-mesh): 7 s on 4 vCPUs (Intel Xeon 6975P-C).", "Our DFT code, HSE06 single point with band energies (12 atoms, 5×5×5 k-mesh, bands at 2 k-points): 1.9 min on 16 vCPUs (Intel Xeon).", "Our DFT code, r²SCAN single point with band energies (12 atoms, 135 k-points, bands at 4 k-points): 12 s on 4 vCPUs (Intel Xeon 6975P-C).", "Our DFT code, r²SCAN DFPT Γ-point phonons, permittivity and Born charges with their ground state (12 atoms, 180 k-points, 8×8×8 k-mesh for the density and further k-points of its own for the field's response): 1.9 min on 16 vCPUs (AMD EPYC).", "pydefect, finite-size charge corrections, 9 runs: 1 to 3 s each on 4 vCPUs (AMD EPYC), summing to 18 s.", "Its runs, timed or not, include those on the perfect crystal, and the semilocal search for the defect's structures."]}}